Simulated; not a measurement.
{"formula": "Ta14WRu", "space_group": "Cmmm", "property": "electric field gradients and quadrupole couplings", "method": {"name": "r²SCAN", "program": "dft", "known_error": "In our tests on 74 crystals, 83 quadrupole couplings of various elements lay typically 10% from the measured ones, and within 25% four times in five, though small ones can be far off."}, "notes": ["The gradients are for atoms at rest. Vzz is the tensor's principal value of largest size. A coupling is the size of eQVzz/h, for the isotope's tabulated quadrupole moment Q (Stone, IAEA, INDC(NDS)-0833, 2021). A site's number counts its element's sites in the structure's order.", "Spin–orbit coupling is left out, which can move the gradients at and beside Ta and W. In our tests it moved some heavy elements' by next to nothing, and Bi's in Bi₂Se₃ by over half.", "We haven't compared a gradient at W with measurement, so the known error doesn't cover it."], "caution": "Some of these results are doubtful; see the notes after them.", "structure": {"cell": {"a": 6.528, "b": 9.284, "c": 9.263}, "sites": [["Ta", "2a", 0, 0, 0], ["Ta", "2b", 0.5, 0, 0], ["Ta", "4e", 0.25, 0.25, 0], ["Ta", "4f", 0.25, 0.25, 0.5], ["Ta", "8n", 0, 0.2511, 0.248], ["Ta", "8o", 0.2497, 0, 0.2602], ["W", "2c", 0.5, 0, 0.5], ["Ru", "2d", 0, 0, 0.5]], "relaxed_in": "r²SCAN", "starting_structure": "a calculated one from the Alexandria database"}, "values": {"sites": {"Ta1": {"Vzz_1e21_V_per_m2": 3.28, "asymmetry": 0.96, "isotope": "181Ta", "quadrupole_coupling_size_MHz": 251, "highest_NQR_line_MHz": 48.5}, "Ta2": {"Vzz_1e21_V_per_m2": 3.62, "asymmetry": 0.22, "isotope": "181Ta", "quadrupole_coupling_size_MHz": 277, "highest_NQR_line_MHz": 59.2}, "Ta3": {"Vzz_1e21_V_per_m2": -5.46, "asymmetry": 0.32, "isotope": "181Ta", "quadrupole_coupling_size_MHz": 418, "highest_NQR_line_MHz": 88.7}, "Ta4": {"Vzz_1e21_V_per_m2": -7.98, "asymmetry": 0.38, "isotope": "181Ta", "quadrupole_coupling_size_MHz": 612, "highest_NQR_line_MHz": 129}, "Ta5": {"Vzz_1e21_V_per_m2": 8.0, "asymmetry": 0.03, "isotope": "181Ta", "quadrupole_coupling_size_MHz": 613, "highest_NQR_line_MHz": 131}, "Ta6": {"Vzz_1e21_V_per_m2": -3.53, "asymmetry": 0.78, "isotope": "181Ta", "quadrupole_coupling_size_MHz": 271, "highest_NQR_line_MHz": 54.2}, "W": {"Vzz_1e21_V_per_m2": 14.8, "asymmetry": 0.31}, "Ru": {"Vzz_1e21_V_per_m2": -1.39, "asymmetry": 0.08, "Vzz_axis": "along b", "isotope": "101Ru", "quadrupole_coupling_size_MHz": 15.5, "highest_NQR_line_MHz": 4.64}}}, "ground_state": {"method": "r²SCAN", "program": "dft", "energy_above_hull_meV_per_atom": 16, "magnetic_order": "none"}, "notes_on_the_results": {"notes": ["At Ru, a coarser mesh of k-points changes the gradient by 11%.", "By Löwdin's projections, Ru's d orbitals hold 7.26 electrons, and dxy + dx²−y² − (dxz + dyz)/2 − dz² is 0.00, with z along the axis of Vzz. These counts move charge from anions to cations, so they compare only between sites with like neighbours, and to about 0.03 electron. A positive imbalance makes Vzz more positive, but uneven p orbitals, which aren't counted, often outweigh it.", "At Ta1, Ta2, Ta3, Ta4, Ta5, Ta6 and W, a coarser mesh of k-points may change the gradient by up to a quarter, or by 0.04 × 10²¹ V/m² where it is small.", "Where the asymmetry is near 1, Vzz's sign and axis say little."]}, "run_times": {"this_property": ["r²SCAN single point with electric field gradients, 2 runs (16 atoms): 10 s (360 k-points) and 33 s (847 k-points) on 16 vCPUs.", "r²SCAN single point (16 atoms, 800 k-points): 43 s on 16 vCPUs (AMD EPYC).", "Together these used 23 vCPU-minutes."]}}